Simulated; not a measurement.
{"formula": "Y2MnO4(AsO4)", "space_group": "I-4m2", "property": "electronic permittivity and Born charges", "method": {"name": "HSE06 perturbation theory, with the ions held, on the structure from r²SCAN+U (U = 1.7 eV on Mn), in its magnetic order and averaged over that order's domains", "program": "dft", "known_error": "In our tests of HSE06 on 15 magnetic insulators, beside four in which it gave no value or didn't finish, the electronic permittivity was typically 6% from the measured one, and no crystal's mean error was much over 10%, except in two compounds of Eu, whose values were 20 and 51% too high."}, "notes": ["The indices and the reflectance, at normal incidence, hold well below the gap and above the vibrations, and the polarisability is by Clausius and Mossotti's relation. A single permittivity is a mean over directions, and the single index and the reflectance follow from the mean electronic permittivity. The principal indices are listed lowest first, and the birefringence is their spread.", "Tensors have x along a and y in the plane of a and b, and a Born tensor is that of the atom at its site's listed position, with a row for each direction of the field. An element's sites are numbered in the structure's order.", "The structure's stability wasn't tested in HSE06.", "The remaining notes are on the crystal's structure and ground state.", "In our tests on oxides, the gap in r²SCAN with a U missed measured ones by 0.5 eV on average, and was about as often too wide as too narrow.", "r²SCAN+U can choose the wrong magnetic order, or give one to a crystal that really has none."], "values": {"electronic_permittivity": 3.64, "refractive_index": 1.91, "principal_refractive_indices": [1.844, 1.844, 2.027], "birefringence": 0.183, "reflectance_below_the_gap": 0.097, "electronic_polarisability_Å3_per_formula_unit": 17.5, "electronic_permittivity_tensor": [[3.4, 0, 0], [0, 3.4, 0], [0, 0, 4.11]], "born_charges_e": [{"site": "Y1", "mean": 4.05, "tensor": [[3.6, 0, 0], [0, 3.6, 0], [0, 0, 4.95]]}, {"site": "Y2", "mean": 4.46, "tensor": [[4.48, 0, 0], [0, 4.48, 0], [0, 0, 4.42]]}, {"site": "Mn", "mean": 3.75, "tensor": [[3.17, 0, 0], [0, 3.17, 0], [0, 0, 4.89]]}, {"site": "As", "mean": 3.62, "tensor": [[3.41, 0, 0], [0, 3.41, 0], [0, 0, 4.03]]}, {"site": "O1", "mean": -2.02, "tensor": [[-2.8, 0, -1.04], [0, -0.85, 0], [-1.03, 0, -2.41]]}, {"site": "O2", "mean": -1.95, "tensor": [[-2.58, 0, -0.54], [0, -1.11, 0], [-0.44, 0, -2.16]]}]}, "structure": {"cell": {"a": 7.086, "c": 6.256}, "sites": [["Y", "2a", 0, 0, 0], ["Y", "2c", 0, 0.5, 0.25], ["Mn", "2b", 0, 0, 0.5], ["As", "2d", 0, 0.5, 0.75], ["O", "8i", 0.1812, 0, 0.6748], ["O", "8i", 0.3189, 0, 0.0749]], "relaxed_in": "r²SCAN+U (U = 1.7 eV on Mn)", "starting_structure": "a calculated one, made by putting other elements into a structure from the Materials Project or the Crystallography Open Database and relaxing it with the learned potential PET-OMat"}, "ground_state": {"method": "r²SCAN+U", "program": "dft", "energy_above_hull_meV_per_atom": 67, "magnetic_order": "antiferromagnetic"}, "run_times": {"this_property": ["HSE06 single point (24 atoms, 16 k-points, spin-polarised): 5.5 min on 16 vCPUs (Intel Xeon).", "HSE06 DFPT permittivity and Born charges with their ground state (24 atoms, 16 k-points, further k-points of its own for the field's response, spin-polarised): 6.7 min on 32 vCPUs (Intel Xeon).", "Together these used 5.0 vCPU-hours."]}}